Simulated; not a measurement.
{"series": "Interstitials at the perfect 60° dislocation (P core) in InP", "what_changes": "the defect", "about": "These values are gathered from the members' own records, and the series may have further members that aren't given here. A pair of members is compared in the methods that have both. The methods disagree on it if two put it in opposite orders, each by more than any stated margin, and it's otherwise too close to tell if one is within that margin. Signs are counted likewise. A percentage is null where the mean size is within the margin. Agreement between methods doesn't show that they're right.", "quantities": [{"quantity": "the binding energy at the best place found, with the Fermi level at mid-gap unless a note says otherwise, in eV (positive for attraction)", "methods_and_checks": ["Plane-wave PAW DFT, on periodic arrays of dislocations 1 to 4 nm apart. r²SCAN relaxed the structures, and the other methods are single points. This kind of calculation missed its small check against measurements. In Si, r²SCAN binds neutral O 44% and neutral B 90% more strongly than measured, and neutral Au 53% more weakly, though measurements average over sites. A weaker check of sites, mostly against images of nitride alloys, passed with 9 of 10: in eight cases in GaN, AlN and diamond (four from one experiment) r²SCAN puts the solute on the observed side of the core, as its size alone would, and in GaN it picks the dislocation that gathers more Al, but not the one that gathers more Mg. Binding energies in other hosts, and the charge levels, are unchecked."], "members": [{"member": "H", "note": "Its charge is +1 at the core and +1 in the perfect crystal. Its Fermi level is 63% of the way up the gap. Its record lists doubts.", "r²SCAN": 1.48, "HSE06": 1.51, "dielectric-dependent r²SCAN hybrid": 1.52}, {"member": "Li", "note": "Its charge is +1 at the core and +1 in the perfect crystal. Its Fermi level is 63% of the way up the gap. Its record lists doubts.", "r²SCAN": 0.53, "HSE06": 0.53, "dielectric-dependent r²SCAN hybrid": 0.54}, {"member": "Be", "note": "Its charge is 0 at the core and +2 in the perfect crystal. Its Fermi level is 63% of the way up the gap.", "r²SCAN": 2.13, "HSE06": 2.12, "dielectric-dependent r²SCAN hybrid": 2.33}, {"member": "O", "note": "Its charge is +2 at the core and 0 in the perfect crystal. Its Fermi level is 63% of the way up the gap. Its record lists doubts.", "r²SCAN": 1.38, "HSE06": 1.5, "dielectric-dependent r²SCAN hybrid": 1.33}, {"member": "F", "note": "Its charge is +1 at the core and −1 in the perfect crystal. Its Fermi level is 63% of the way up the gap. Its record lists doubts.", "r²SCAN": 1.09, "HSE06": 1.34, "dielectric-dependent r²SCAN hybrid": 1.06}, {"member": "Ni", "note": "Its charge is +1 at the core and +1 in the perfect crystal. Its Fermi level is 63% of the way up the gap. Its record lists doubts.", "r²SCAN": 1.46, "HSE06": 1.32, "dielectric-dependent r²SCAN hybrid": 1.43}, {"member": "Cu", "note": "Its charge is +1 at the core and +1 in the perfect crystal. Its Fermi level is 63% of the way up the gap. Its record lists doubts.", "r²SCAN": 1.46, "HSE06": 1.4, "dielectric-dependent r²SCAN hybrid": 1.47}], "agreement": {"margin": 0.03, "all methods": {"on_each_member's_sign": {"agree": 7, "disagree": 0}, "on_each_pair's_order": {"agree": 14, "disagree": 2, "too_close_to_tell": 5}}, "HSE06 against r²SCAN": {"on_each_member's_sign": {"agree": 7, "disagree": 0}, "on_each_pair's_order": {"agree": 14, "disagree": 2, "too_close_to_tell": 5}, "mean_difference": 0.0271, "mean_absolute_difference_as_percent_of_the_mean_size": 6.4, "mean_absolute_difference_in_changes_between_members_as_percent_of_their_mean_size": 27.7}, "dielectric-dependent r²SCAN hybrid against r²SCAN": {"on_each_member's_sign": {"agree": 7, "disagree": 0}, "on_each_pair's_order": {"agree": 18, "disagree": 0, "too_close_to_tell": 3}, "mean_difference": 0.0214, "mean_absolute_difference_as_percent_of_the_mean_size": 3.9, "mean_absolute_difference_in_changes_between_members_as_percent_of_their_mean_size": 16.4}}}]}